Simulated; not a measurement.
{"formula": "W3Mo", "space_group": "P4/mmm", "property": "electric field gradients and quadrupole couplings", "method": {"name": "r²SCAN", "program": "dft", "known_error": "In our tests on 74 crystals, 83 quadrupole couplings of various elements lay typically 10% from the measured ones, and within 25% four times in five, though small ones can be far off."}, "notes": ["The gradients are for atoms at rest. Vzz is the tensor's principal value of largest size. A coupling is the size of eQVzz/h, for the isotope's tabulated quadrupole moment Q (Stone, IAEA, INDC(NDS)-0833, 2021). A site's number counts its element's sites in the structure's order.", "Spin–orbit coupling is left out, which can move the gradients at and beside W. In our tests it moved some heavy elements' by next to nothing, and Bi's in Bi₂Se₃ by over half.", "We haven't compared a gradient at W1 and W2 with measurement, so the known error doesn't cover it."], "caution": "Some of these results are doubtful; see the notes after them.", "values": {"sites": {"W1": {"Vzz_1e21_V_per_m2": -0.59, "asymmetry": 0.0}, "W2": {"Vzz_1e21_V_per_m2": -3.9, "asymmetry": 0.98}, "Mo": {"Vzz_1e21_V_per_m2": 0.28, "asymmetry": 0.0, "Vzz_axis": "along c", "isotope": "95Mo", "quadrupole_coupling_size_MHz": 0.148, "highest_NQR_line_MHz": 0.044}}}, "structure": {"cell": {"a": 4.475, "c": 3.164}, "sites": [["W", "1a", 0, 0, 0], ["W", "2e", 0, 0.5, 0.5], ["Mo", "1c", 0.5, 0.5, 0]], "relaxed_in": "r²SCAN", "starting_structure": "a calculated one from the Alexandria database"}, "ground_state": {"method": "r²SCAN", "program": "dft", "energy_above_hull_meV_per_atom": 3, "magnetic_order": "none"}, "notes_on_the_results": {"notes": ["By Löwdin's projections, Mo's d orbitals hold 5.30 electrons, and dxy + dx²−y² − (dxz + dyz)/2 − dz² is −0.01, with z along the axis of Vzz. These counts move charge from anions to cations, so they compare only between sites with like neighbours, and to about 0.03 electron. A positive imbalance makes Vzz more positive, but uneven p orbitals, which aren't counted, often outweigh it.", "At W1 and W2, a coarser mesh of k-points may change the gradient by up to a quarter, or by 0.04 × 10²¹ V/m² where it is small.", "Where the asymmetry is near 1, Vzz's sign and axis say little."]}, "run_times": {"this_property": ["r²SCAN single point with electric field gradients (4 atoms, 15,552 k-points): 14 s on 16 vCPUs (AMD EPYC).", "r²SCAN single point with electric field gradients (4 atoms, 5,832 k-points): 20 s on 4 vCPUs (AMD EPYC).", "r²SCAN single point (4 atoms, 3,328 k-points): 16 s on 4 vCPUs (AMD EPYC).", "Together these used 6.1 vCPU-minutes."]}}